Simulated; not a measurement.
{"property": "migration barrier, by several methods", "host": "MgO", "host_structure": "rock-salt", "defect": "interstitial H", "charge": -1, "unpaired_electrons": 0, "definition": "The highest point of the lowest path that was found on which the guest can travel without end in at least one direction, counted from the defect's lowest form (a form is a relaxed local minimum), at a fixed charge and spin. As for diffusion in equilibrium, the path needn't pass through that form, though a guest that starts there has to get out of it first. The guest may take a host atom's site while that atom stays beside it (within 3.3 Å for the lowest form, unless the path has a lower one, and about 4.7 Å on the way, or 0.3 Å more in the larger cell). It leaves out the energy to form the defect, and any trapping at others. That path is r²SCAN's, for travel in all three dimensions. A rough first look in r²SCAN tried the charges +1 and −1. This one was taken as the lowest of those over part of the gap. It needn't be the stable one at a given Fermi level.", "in_every_method": "The structures are r²SCAN's, in fixed supercells on the host's r²SCAN lattice, and the other methods' values are at those. A method shares the doubts of those that it builds on. There is no zero-point, thermal or spin–orbit term, and the two functionals have no added dispersion term. The values are for supercells with no spin polarisation, and a state with opposite moments on two parts of the defect can be lower. A charged cell has a uniform background, and no correction, which would nearly cancel in a barrier.", "check_against_measurements": "The only measured barriers of interstitials in oxides were of H, Li and He in TiO₂, SnO₂ and In₂O₃. The methods agreed far better with each other than with those. The search can miss a lower form or path, which no later method would mend, and a measured barrier can include trapping or be along a harder direction.", "methods": [{"method": "r²SCAN", "program": "dft", "how": "Plane-wave PAW DFT, on the host's r²SCAN lattice, with the supercell fixed and all atoms free. Forms were relaxed from many starts and joined by climbing-image elastic bands, in r²SCAN at 420 eV, in 128 sites with one mean-value k-point. The search then went on from its low forms and hops in 250 sites with the Γ point. In all it took 37 relaxations and 14 bands in r²SCAN. r²SCAN's barrier is from single points on the deciding structures, at 520 eV with one mean-value k-point. Those runs were made earlier, and aren't among the times below.", "known_error": "It missed 5 measured barriers in oxides by 0.42 eV on average (at worst 1.16 too low).", "barrier_eV": 0.92}, {"method": "HSE06", "program": "dft", "how": "r²SCAN's value, plus the change from r²SCAN to HSE06 in self-consistent single points, in 128 sites at 520 eV with one mean-value k-point.", "known_error": "It missed 5 measured barriers in oxides by 0.44 eV on average (at worst 1.17 too low).", "barrier_eV": 0.87}, {"method": "RPA+ on r²SCAN's orbitals", "program": "dft", "how": "r²SCAN's value, plus the change from r²SCAN to exact exchange with random-phase correlation and a local short-range correction, evaluated once on r²SCAN's orbitals. That is for the whole cell of 128 sites at 500 eV, without the cores' correlation, at the one k-point (½, ½, 0).", "known_error": "It missed 5 measured barriers in oxides by 0.47 eV on average (at worst 1.16 too low). Another k-point moved its change by up to 0.24 eV in a test with a small gap, and by 0.03 or less in four others.", "barrier_eV": 0.89, "each_run_with_its_scf": ["37.4 minutes on 32 vCPUs, with 33 GiB", "42.4 minutes on 32 vCPUs, with 33 GiB"]}, {"method": "RPA+ on HSE06's orbitals", "program": "dft", "how": "HSE06's value, plus the change from HSE06 to exact exchange with random-phase correlation and a local short-range correction, evaluated once on HSE06's orbitals. That is for the whole cell of 128 sites at 500 eV, without the cores' correlation, at the one k-point (½, ½, 0).", "known_error": "It missed 5 measured barriers in oxides by 0.47 eV on average (at worst 1.16 too low). Other k-points moved its change by up to 0.05 eV in five hops in Si and Ge.", "barrier_eV": 0.89, "each_run_with_its_scf": ["60.7 minutes on 60 vCPUs, with 46 GiB", "53.3 minutes on 60 vCPUs, with 46 GiB"]}, {"method": "CCSD(T) embedded in RPA+", "program": "dft", "how": "The value in RPA+ on HSE06's orbitals, plus the change when coupled cluster with singles, doubles and perturbative triples replaces it for 50 electrons on and around 1 H, 4 Mg and 2 O, in the same cell and at the same k-point. It keeps about 8 to 11 virtual natural orbitals for each occupied one, with an MP2 correction for more. The rest of the crystal stays in RPA+.", "known_error": "It missed 5 measured barriers in oxides by 0.46 eV on average (at worst 1.13 too low). A larger region or more virtual orbitals moved it by up to 0.03 eV in five simple closed-shell hops.", "barrier_eV": 0.88, "each_run_with_its_scf_and_rpa": ["67.8 minutes on 60 vCPUs, with 46 GiB", "121.1 minutes on 60 vCPUs, with 46 GiB"]}], "warnings_in_those_runs": {"correlation_precision": "With these settings, the correlated method runs partly below double precision."}, "structures": {"about": "r²SCAN's places in the smaller cell, in Å, of the atoms near the change, at the minimum and then at the saddle, where like atoms are paired by nearness. The saddle needn't lie beside the minimum, so the arrows needn't show a single hop, and an atom's periodic image may be nearer to the guest than the place that is shown. A star marks CCSD(T)'s region.", "unit_cell_ang": [[4.204, 0.0, 0.0], [0.0, 4.204, 0.0], [0.0, 0.0, 4.204]], "supercell_ang": [[0.0, 8.409, 8.409], [8.409, 0.0, 8.409], [8.409, 8.409, 0.0]], "atoms": ["H* 0.00 0.00 0.00 → 1.05 0.00 0.00", "Mg* 1.02 1.02 -1.02 → 1.05 1.15 -1.15", "Mg* 1.02 -1.02 1.02 → 1.05 -1.15 1.15", "Mg* -1.02 -1.02 -1.02 → -0.91 -1.05 -1.05", "Mg* -1.02 1.02 1.02 → -0.91 1.05 1.05", "O* 1.20 1.20 1.20 → 1.05 1.39 1.39", "O* 1.20 -1.20 -1.20 → 1.05 -1.39 -1.39", "O -1.21 -1.20 1.20 → -1.04 -1.08 1.08", "O -1.21 1.20 -1.20 → -1.04 1.08 -1.08", "Mg 3.16 1.07 1.07 → 3.01 1.05 1.05", "Mg 3.17 -1.07 -1.07 → 3.01 -1.05 -1.05", "O 3.15 1.05 -1.05 → 3.14 1.08 -1.08", "O 3.15 -1.05 1.05 → 3.14 -1.08 1.08"]}, "run_times": ["r²SCAN single point, in the DFT code, 2 runs (129 atoms): 11 to 13 s each on 16 vCPUs (AMD EPYC).", "HSE06 single point, in the DFT code, 2 runs (129 atoms): 57 to 64 s each on 16 vCPUs (AMD EPYC).", "RPA+ single point on r²SCAN's orbitals, in the DFT code, 2 runs (129 atoms): 2,243 to 2,547 s each on 32 vCPUs (AMD EPYC).", "RPA+ single point on HSE06's orbitals, in the DFT code, 2 runs (129 atoms): 3,201 to 3,643 s each on 60 vCPUs (Intel Xeon).", "CCSD(T) within RPA+ single point on HSE06's orbitals, in the DFT code, 2 runs (129 atoms): 4,070 to 7,267 s each on 60 vCPUs (AMD EPYC, Intel Xeon)."]}